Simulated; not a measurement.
{"material": "amorphous C₆₀H₄₀ at 2.391 g/cm³", "family": "covalent amorphous films", "design": {"base": "C", "second": "H", "second_percent": 40, "third": null, "third_percent": 0, "fourth": null, "fourth_percent": 0, "packing": 95}, "nominal_atomic_percent": {"C": 60.0, "H": 40.0}, "method": "One cell of this glass, which learned potentials quenched from the melt and DFT then relaxed. One cell's values scatter about the glass's. Springs hindered gas molecules from forming while it was hot, and where there is Si they also hinder any O from bonding to C or H. The density is an input. So fast a quench leaves far more dangling bonds than a real film has, and the composition may really crystallise or unmix. VASP then calculated the cells in r²SCAN+rVV10 at one k-point, without spin. A cell counts as relaxed if no force is over 0.15 eV/Å. A learned potential proposes how the ions follow a strain or a field, and directions in which it slides are pinned. That can leave one cell's modulus a fifth too high. The moduli are Voigt's averages, an upper bound. Neighbours are counted within 0.4 Å of the sum of their covalent radii but not across four-membered rings, and their means are over the atoms other than hydrogen. The mean bond length averages each kind of bond's median, and leaves out bonds to hydrogen. The formation energy is from the elements' crystals and molecules, whose runs had their own cutoff and k-meshes, with no correction. The electrons' responses are plain r²SCAN's. The spectrum is of independent electrons on a finer mesh, with the empty bands raised by HSE06's shift. The index is at 633 nm, from ε∞ in a finite field, with that spectrum's dispersion. A defect's absorption can pull a cell's index below √ε∞.", "check_against_measurements": {"summary": "Against measurements on deposited films, at their measured densities, this method's mean error, and its root-mean-square error in a change, were: Young's modulus 15% high and 31% (9 cases, and 4 with no value); index 31% high and 76% (10 cases, and 7 with no value); dielectric constant κ 4% low and 23% (13 cases, and 1 with no value). Over amorphous materials of all sorts, they were 1% high and 2% for 50 bond lengths, and 1% high and 13% for 53 coordination numbers. The index did no better than predicting no change. No formation energy or thermal conductivity was compared.", "properties": {"Young's modulus": {"bar": "missed, with an error in a change of 31%, against a bar of 22% and 143% for predicting no change", "least_change_taken_as_resolved": "37%"}, "dielectric constant κ": {"bar": "missed, with an error in a change of 23%, against a bar of 15% and 40% for predicting no change", "least_change_taken_as_resolved": "27%"}, "mean bond length": {"bar": "missed, with an error in a change of 2.7% among films, against a bar of 2% and 22% for predicting no change", "least_change_taken_as_resolved": "4%"}, "mean coordination number": {"bar": "missed, with an error in a change of 13% (15% among films), against a bar of 10% and 69% for predicting no change", "least_change_taken_as_resolved": "17%"}}, "failed": {"refractive index": "an error in a change of 76%, against a bar of 3.5% and 18% for predicting no change"}}, "atoms_in_the_cell": {"C": 84, "H": 56}, "density_g_per_cm3": 2.391, "youngs_modulus_gpa": 344.339, "mean_coordination": 3.619, "mean_bond_length_angstrom": 1.488, "formation_energy_ev_per_atom": 0.239, "pressure_gpa": 24.539, "bulk_modulus_gpa": 242.529, "shear_modulus_gpa": 136.278, "hse06_gap_between_levels_at_gamma_ev": 0.267, "failures": ["It gave no response to a field. Its gap in r²SCAN is under 0.25 eV, which is too narrow for a finite field."], "structure_from_the_learned_potential": {"cubic_cell_side_angstrom": 9.045, "positions_angstrom": {"C": [[5.791, 7.168, 6.511], [7.066, 2.409, 4.315], [6.601, 5.742, 2.573], [2.608, 8.341, 8.566], [3.265, 5.56, 2.66], [7.519, 0.995, 3.92], [6.256, 3.517, 2.175], [8.709, 8.098, 8.429], [8.859, 3.521, 1.179], [4.337, 3.437, 4.819], [1.576, 2.056, 8.876], [2.142, 1.606, 4.324], [5.06, 7.574, 5.207], [6.109, 1.088, 1.892], [2.551, 0.884, 3.101], [0.921, 8.059, 1.569], [8.952, 6.027, 0.593], [8.468, 1.533, 7.842], [2.517, 4.627, 8.943], [7.795, 2.671, 5.608], [2.849, 1.666, 8.158], [0.659, 3.538, 4.121], [0.416, 2.702, 7.97], [5.915, 6.198, 8.707], [0.894, 3.255, 6.592], [1.252, 0.087, 6.935], [7.672, 7.472, 7.861], [4.199, 1.502, 8.94], [5.934, 4.571, 6.455], [0.203, 2.717, 5.321], [2.089, 3.1, 3.984], [6.734, 0.074, 4.812], [8.555, 3.745, 8.772], [0.735, 1.45, 4.793], [6.014, 9.019, 8.23], [7.249, 6.051, 7.961], [2.305, 3.269, 6.318], [8.929, 0.625, 4.2], [6.719, 5.873, 6.538], [4.929, 6.721, 7.657], [2.408, 7.826, 1.854], [1.268, 7.767, 6.315], [5.772, 2.392, 1.556], [3.036, 8.606, 0.758], [1.358, 7.812, 4.868], [7.908, 5.944, 5.69], [4.08, 0.427, 0.892], [6.977, 3.564, 3.377], [2.74, 6.402, 1.583], [5.33, 5.087, 0.442], [1.873, 7.064, 8.504], [0.2, 8.238, 4.059], [0.123, 0.258, 7.822], [6.12, 2.184, 7.349], [3.58, 4.082, 8.028], [3.215, 2.785, 7.267], [8.497, 5.251, 8.44], [0.545, 7.331, 0.269], [3.638, 7.197, 5.298], [1.614, 6.749, 7.093], [2.889, 8.433, 3.142], [7.378, 0.627, 2.47], [0.503, 5.029, 4.17], [4.94, 3.861, 8.683], [7.38, 1.667, 6.692], [2.882, 3.765, 5.062], [2.6, 7.768, 4.409], [5.37, 1.234, 8.008], [7.649, 8.168, 2.217], [5.232, 4.474, 5.32], [5.173, 0.098, 1.665], [7.212, 4.904, 3.595], [6.516, 7.211, 2.442], [4.658, 2.721, 0.628], [9.015, 7.709, 2.668], [6.033, 4.822, 1.692], [6.687, 8.266, 7.116], [7.306, 0.219, 6.168], [2.641, 0.307, 7.508], [5.852, 3.551, 7.52], [2.542, 6.032, 0.309], [5.364, 7.773, 2.018], [5.258, 0.012, 4.921], [8.161, 5.377, 4.53]], "H": [[6.028, 2.229, 4.559], [4.262, 7.478, 8.055], [8.445, 7.731, 4.591], [8.973, 6.643, 2.758], [7.689, 8.161, 1.124], [2.871, 1.407, 5.108], [4.392, 5.531, 0.732], [2.492, 3.289, 2.997], [6.087, 6.974, 0.38], [0.516, 4.287, 6.552], [3.842, 3.063, 1.272], [8.746, 6.384, 6.188], [1.14, 1.152, 0.249], [4.132, 2.514, 6.769], [3.383, 0.15, 6.727], [8.227, 4.127, 1.784], [7.534, 3.403, 8.624], [4.296, 5.951, 7.296], [6.785, 0.186, 8.97], [1.175, 5.518, 4.864], [0.595, 5.478, 1.204], [8.072, 6.166, 1.197], [4.563, 7.12, 1.753], [1.554, 4.464, 8.49], [2.761, 4.842, 5.003], [4.546, 2.443, 5.196], [3.693, 4.761, 7.205], [3.362, 7.452, 6.299], [0.833, 3.75, 1.46], [0.797, 0.077, 1.385], [4.908, 0.607, 5.766], [0.158, 5.447, 7.644], [7.003, 8.122, 4.489], [3.959, 8.376, 3.085], [0.102, 3.152, 3.283], [3.557, 6.115, 5.299], [8.194, 1.127, 1.954], [8.34, 8.96, 6.087], [1.101, 0.802, 6.095], [1.839, 5.774, 6.689], [4.479, 3.379, 3.74], [4.762, 0.366, 4.033], [2.519, 5.471, 3.424], [5.539, 7.056, 4.385], [7.532, 3.644, 5.988], [3.571, 4.582, 2.321], [3.445, 1.404, 2.756], [4.135, 5.993, 3.144], [0.762, 5.379, 3.178], [7.9, 1.555, 8.771], [8.685, 2.488, 1.447], [1.825, 2.631, 0.698], [5.303, 5.311, 4.651], [5.347, 8.388, 8.758], [1.803, 1.102, 2.345], [2.525, 4.073, 0.824]]}}, "structure_relaxed_by_dft": {"cubic_cell_side_angstrom": 9.045, "positions_angstrom": {"C": [[5.794, 7.162, 6.507], [7.05, 2.403, 4.315], [6.603, 5.739, 2.564], [2.631, 8.329, 8.576], [3.289, 5.569, 2.679], [7.498, 0.986, 3.921], [6.277, 3.513, 2.151], [8.705, 8.094, 8.45], [8.882, 3.532, 1.196], [4.314, 3.436, 4.813], [1.563, 2.057, 8.878], [2.132, 1.61, 4.332], [5.058, 7.563, 5.206], [6.143, 1.092, 1.834], [2.586, 0.894, 3.107], [0.92, 8.06, 1.574], [8.941, 6.037, 0.596], [8.444, 1.542, 7.858], [2.513, 4.626, 8.969], [7.785, 2.67, 5.603], [2.843, 1.661, 8.162], [0.65, 3.577, 4.125], [0.401, 2.701, 7.974], [5.916, 6.2, 8.696], [0.867, 3.273, 6.597], [1.249, 0.079, 6.951], [7.672, 7.475, 7.87], [4.181, 1.505, 8.942], [5.927, 4.573, 6.434], [0.192, 2.742, 5.306], [2.073, 3.118, 3.983], [6.726, 0.061, 4.811], [8.546, 3.748, 8.797], [0.721, 1.476, 4.756], [6.011, 9.005, 8.226], [7.252, 6.045, 7.95], [2.283, 3.264, 6.325], [8.912, 0.635, 4.203], [6.723, 5.874, 6.527], [4.934, 6.716, 7.651], [2.408, 7.827, 1.86], [1.256, 7.754, 6.322], [5.803, 2.386, 1.513], [3.036, 8.6, 0.761], [1.368, 7.835, 4.88], [7.92, 5.941, 5.685], [4.077, 0.448, 0.909], [6.982, 3.56, 3.364], [2.741, 6.402, 1.6], [5.33, 5.078, 0.421], [1.883, 7.053, 8.51], [0.217, 8.258, 4.05], [0.118, 0.258, 7.853], [6.091, 2.163, 7.329], [3.532, 4.095, 8.006], [3.199, 2.782, 7.272], [8.491, 5.253, 8.447], [0.553, 7.327, 0.275], [3.643, 7.157, 5.286], [1.626, 6.737, 7.101], [2.892, 8.435, 3.146], [7.395, 0.625, 2.464], [0.517, 5.067, 4.143], [4.935, 3.857, 8.652], [7.381, 1.659, 6.689], [2.867, 3.777, 5.066], [2.61, 7.76, 4.42], [5.343, 1.206, 7.983], [7.653, 8.171, 2.221], [5.229, 4.474, 5.299], [5.178, 0.101, 1.642], [7.213, 4.911, 3.579], [6.517, 7.214, 2.441], [4.657, 2.723, 0.611], [9.017, 7.708, 2.675], [6.046, 4.808, 1.668], [6.685, 8.266, 7.113], [7.307, 0.213, 6.16], [2.651, 0.296, 7.502], [5.829, 3.538, 7.497], [2.534, 6.033, 0.33], [5.36, 7.783, 2.031], [5.243, 0.0, 4.918], [8.171, 5.401, 4.508]], "H": [[6.011, 2.224, 4.563], [4.256, 7.459, 8.044], [8.46, 7.752, 4.583], [8.956, 6.642, 2.767], [7.705, 8.147, 1.13], [2.848, 1.423, 5.136], [4.396, 5.52, 0.721], [2.487, 3.303, 2.994], [6.076, 6.964, 0.391], [0.504, 4.31, 6.547], [3.871, 3.086, 1.285], [8.771, 6.347, 6.195], [1.12, 1.17, 0.282], [4.129, 2.557, 6.777], [3.375, 0.144, 6.702], [8.272, 4.149, 1.819], [7.524, 3.403, 8.665], [4.316, 5.934, 7.287], [6.773, 0.177, 8.984], [1.186, 5.554, 4.843], [0.58, 5.49, 1.216], [8.062, 6.187, 1.197], [4.552, 7.135, 1.778], [1.531, 4.441, 8.564], [2.734, 4.854, 5.04], [4.525, 2.448, 5.208], [3.646, 4.777, 7.181], [3.339, 7.326, 6.299], [0.864, 3.764, 1.456], [0.793, 0.084, 1.41], [4.879, 0.609, 5.748], [0.165, 5.438, 7.652], [6.988, 8.105, 4.483], [3.959, 8.357, 3.075], [0.07, 3.21, 3.291], [3.614, 6.075, 5.203], [8.238, 1.118, 1.972], [8.342, 8.951, 6.062], [1.098, 0.812, 6.156], [1.838, 5.756, 6.704], [4.458, 3.359, 3.733], [4.759, 0.346, 4.018], [2.561, 5.481, 3.463], [5.541, 7.051, 4.377], [7.523, 3.642, 5.986], [3.595, 4.587, 2.345], [3.506, 1.406, 2.813], [4.172, 6.017, 3.126], [0.794, 5.389, 3.144], [7.882, 1.557, 8.794], [8.711, 2.499, 1.47], [1.82, 2.654, 0.685], [5.314, 5.296, 4.613], [5.365, 8.354, 8.759], [1.871, 1.141, 2.321], [2.58, 4.068, 0.845]]}}, "run_times": ["melt and quenches on learned NEPs in LAMMPS, and an anneal on PET-MAD-S 1.6, 6 runs (140 atoms): 7,006 to 9,733 s each on 4 vCPUs (AMD EPYC).", "r²SCAN+rVV10 relaxation in VASP, 6 runs (140 atoms): 397 to 956 s each on 16 vCPUs (AMD EPYC, Intel Xeon).", "r²SCAN response to a field in VASP (140 atoms): 949 s on 16 vCPUs (AMD EPYC).", "r²SCAN+rVV10 force constants in VASP (140 atoms): 377 s on 16 vCPUs (AMD EPYC).", "r²SCAN+rVV10 elastic constants in VASP, 6 runs (140 atoms): 523 to 1,355 s each on 16 vCPUs (AMD EPYC, Intel Xeon).", "HSE06 levels in VASP, 4 runs (140 atoms): 63 to 524 s each on 16 vCPUs (AMD EPYC, Intel Xeon).", "r²SCAN optical spectrum in VASP, 4 runs (140 atoms): 354 to 544 s each on 16 vCPUs (AMD EPYC).", "r²SCAN response to a field in VASP, with no result, 3 runs: 41 to 69 s each on 16 vCPUs (AMD EPYC, Intel Xeon)."]}